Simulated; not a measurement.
{"formula": "Rb2W3O9(TeO3)", "space_group": "P31c", "property": "vacancy", "of": {"defect": "Te vacancy", "charge": 0}, "method": {"name": "r²SCAN supercell, relaxed in a fixed cell", "program": "dft", "known_error": "In 25 pure metals the vacancy's energy was 0.3 eV from the measured one on average and up to 1.1 eV off, and five vacancies other than O's in compounds with a gap were 0.2 to 1.1 eV too low; no alloy or metallic compound was checked, and of magnetic compounds only two oxides, whose O vacancies were 0.3 and 0.9 eV too high."}, "notes": ["It is in a supercell of 108 atoms that repeats every 12.7 Å.", "In the compound the chemical potential of Te is at most its element's, and wherever it is lower, the vacancy costs less by as much.", "Only the neutral defect was calculated, though in a crystal with a gap a charged one may cost less.", "The values leave out spin–orbit coupling.", "The remaining notes are on the crystal's structure and ground state.", "In a wide-gap oxide of Ti, V, Nb, Ta, Mo or W, the gap in r²SCAN is typically 0 to 15% below the measured edge of absorption, by our tests.", "With spin–orbit coupling a gap in r²SCAN is usually too narrow, so it needn't be nearer the real one than the gap without."], "caution": "The crystal's structure or ground state is in some doubt; see the notes after the results.", "structure": {"cell": {"a": 7.315, "c": 12.216}, "sites": [["Rb", "2b", "1/3", "2/3", 0], ["Rb", "2b", "1/3", "2/3", 0.3826], ["W", "6c", 0.1452, 0.339, 0.7137], ["Te", "2a", 0, 0, 0.4549], ["O", "6c", 0.0881, 0.5487, 0.7534], ["O", "6c", 0.1273, 0.248, 0.2033], ["O", "6c", 0.1322, 0.2616, 0.8811], ["O", "6c", 0.1941, 0.3932, 0.5743]], "relaxed_in": "r²SCAN", "starting_structure": "a measured one from the Crystallography Open Database"}, "values": {"formation_energy_with_its_atom_put_in_its_element_eV": 5.73, "the_same_with_no_atom_moved_eV": 9.97, "element_as": "trigonal Te (space group P3_121)", "change_of_net_moment_muB": 2.0}, "ground_state": {"method": "r²SCAN", "program": "dft", "energy_above_hull_meV_per_atom": 0, "magnetic_order": "none"}, "notes_on_the_results": {"notes": ["Relaxing moves the nearest atoms: 3 O by between 1.34 Å inwards and 0.43 Å outwards. That counts only the distance from the site, and the whole move is up to 2.08 Å. The distances that shorten by 0.4 Å or more, to under 3.6 Å, are 1 O–O from 2.87 to 1.21 Å, 2 O–Rb from 3.72 to 3.11 Å, 3 O–Rb from 3.79 to 3.20 Å, 1 O–Rb from 3.63 to 3.23 Å, 1 O–Te from 2.89 to 2.46 Å, 2 O–Rb from 4.09 to 3.52 Å and 8 more, which may include new bonds. One further Rb atom moves by 0.7 Å.", "The crystal's gap in r²SCAN is 3.22 eV, and the vacancy leaves 2.0 electrons in it, about 0.5 eV above the valence band, and 1.0 empty states in it, about 2.1 eV above the valence band, and 1.0 empty states in it, about 2.5 eV above the valence band. Further empty levels lie down to about 0.2 eV under the conduction band, and further filled levels lie up to about 0.2 eV above the valence band.", "A learned potential (PET-OMat) gave DFT its first guess. It also pushed the atoms around this vacancy to look for other minima, and the lowest that it reached in that way led DFT to a higher form. DFT also started from the undistorted crystal, and that gave the form that counts. Two further starting structures for DFT had a new bond between two of the vacancy's anions, or one anion moved into the empty site. Those gave no clearly lower form. Also relaxed: the same site from a pushed guess, 0.23 eV higher (its largest move is O's 1.88 Å, its shortest new contact is O–O at 1.42 Å and its highest filled level lies about 1.3 eV above the valence band).", "The remaining notes are on the crystal's structure and ground state.", "The crystal's relaxation moved far from the starting structure.", "The ground state's band edges weren't searched for again with spin–orbit coupling, so its gap with that may be too wide."]}, "run_times": {"this_property": ["The learned potential PET-OMat, relaxations of a supercell with a vacancy (107 atoms, 1 defect position): 4.2 min on 16 vCPUs (Intel Xeon).", "r²SCAN relaxation in a fixed cell, 8 runs (4 k-points): from 43 s (107 atoms, 7 steps) to 7.0 min (107 atoms, spin-polarised, 28 steps) on 16 vCPUs (AMD EPYC), summing to 18 min.", "r²SCAN single point, 12 runs (107 atoms): from 18 s (4 k-points) to 2.4 min (16 k-points, spin-polarised) on 16 vCPUs, summing to 11 min.", "r²SCAN single point, 2 runs (36 atoms): 18 s (12 k-points) and 42 s (48 k-points) on 4 vCPUs (Intel Xeon).", "Together these used 8.9 vCPU-hours.", "Its runs, timed or not, include those on the perfect crystal, but not any shared ones behind its element's energy."]}}